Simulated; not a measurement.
{"fragment": "IrF6", "formula": "IrF6", "covered_by": "F*, 8 in the cell, or 5.1 a nm²", "face": "IrSi(011)", "about": "Part of a network of reactions for the thermal atomic layer deposition of IrSi on itself. The slab was cut from the crystal at rev-vdW-DF2's lattice (a = 5.556, b = 3.295, c = 6.265 Å), and is 7.4 Å thick, with its lowest 50% of atoms held and Si outermost. In rev-vdW-DF2 it had the lowest surface energy, by only 1 to 3%, of 38 endings of 9 low-index faces that aren't polar, each in its smallest cell, at chemical potentials midway between those of the film's equilibria with its two neighbouring solids. In rev-vdW-DF2's tests of this slab with Cl, CO and an adatom, a finer k-mesh than the energies' moved an energy of adsorption by up to 0.03 eV (1.6%), and more held layers by 0.07 eV (4.1%), where the percentages are of those energies' mean size.", "method": "Plane-wave PAW DFT in our DFT code. rev-vdW-DF2 made the structures and vibrations, from starts that learned potentials proposed, and r²SCAN+rVV10, optB88-vdW and RPBE are single points on those structures. optB88-vdW is close kin to rev-vdW-DF2, so their agreement shows little. RPBE has no dispersion, so it binds large fragments too weakly, to the slab and to each other. A star marks what is adsorbed. Energies are electronic, with no zero-point energy unless they say so. PET-MAD ran with D3 dispersion. The slab is Ir48Si48, with its lowest 48 atoms held, in a cell of 1.57 nm² by 25 Å, with a dipole correction. Its k-mesh is 2×2 shifted for structures and 2×2 shifted for energies, which are extrapolated from a Gaussian smearing of 0.2 eV. Each energy had a search for lower electronic states. rev-vdW-DF2's also tested for a magnet, and the other methods have spin only where it found one. In a bond or a structure the slab's atoms are marked (s) and the layer's (l), and z is from the slab's highest atom under the layer alone. Atoms count as bonded within 1.22 times the sum of their covalent radii plus 0.1 Å, and hollows of different stacking aren't told apart. Wavenumbers are with the slab held still, so by the reduced mass the stretch of a bond to one of its atoms is too low, by up to about half where that atom is much the lighter. The layer is held still too, so the stretch of a heavy atom's bond to one of its light atoms can be several times too low. The layer's copies are spectators, and whatever the equation names is added to them. Every structure has that same count, which stay whole on the slab but are arranged anew, and its energy is taken against the layer alone, as its own search arranged it, which needn't be the lowest way. What is added can squeeze the spectators into the rest of a small cell, which can cost more than on a wide face at this coverage. Only a metal atom that is added, bare or in a complex, may bond to spectators, and not if one of its ligands is their like. Any other bond to one counts as another species, and so as another step. Whether such a layer would form, or last at a process's temperature, isn't tested here.", "the_layer_alone_in_rev-vdW-DF2": {"copies_by_their_bonds": {"F to 1 Si": 8}}, "known_errors": ["Against 9 binding energies of H, O and small molecules on Ru, Rh and Ir, derived from measurements, the mean absolute error was 0.33 eV (29% of the mean size) in rev-vdW-DF2, 0.49 (43%) in r²SCAN+rVV10, 0.33 (29%) in optB88-vdW and 0.29 (25%) in RPBE. In rev-vdW-DF2, all of them were too strong. RPBE's error is mostly that of NH₃ and two alkanes, which it binds too weakly or not at all. In rev-vdW-DF2, 7 differences between them of over 0.2 eV (0.61 on average) were 25% off, and 100% had the right sign. So rev-vdW-DF2 missed our pass mark (0.2 eV and 25%, with differences under 50% off and 85% right in sign). Trends between faces are barely tested. No measured case had a halogen, a precursor or a large ligand, or was on Mo or a compound.", "In all 26 whole reactions that were checked against tabulated enthalpies (of metal halides, carbonyls and RuO₄), all four methods put the way from the gaseous precursor to the film too far uphill, by a mean 1.6 to 1.9 eV a molecule (47% to 57% of the mean size). Their spread doesn't show this error, and how it's shared among the steps is unknown.", "That check is of clean faces. Among spectators only two values were checked, water's binding among O on Ru and CO's barrier to burning among O on Rh (with 0.44 of a layer, against the measured 0.5), and the mean absolute error was 0.18 eV (20% of the mean size) in rev-vdW-DF2, 0.33 (37%) in r²SCAN+rVV10, 0.18 (21%) in optB88-vdW and 0.27 (30%) in RPBE. These are too few for a pass.", "A lower arrangement may exist. A fragment that is no step's reactant has seldom had such a start.", "Of 161 random states and tops on covered faces, a search twice as long from another seed found one lower by over 0.1 eV for 29 (18%), by 1.12 eV at most, and only a higher one for 25. It found one for 1 of the 2 that had none.", "In 14 random cases with no spin in the narrower cells, VASP's r²SCAN+rVV10 gave the saddles' heights over their two ends within 0.008 eV of this program's on average (1.0% of their mean size), and 0.04 eV at worst."], "search": "The learned potential PET-MAD relaxed 56 starts, and then 32 changes to the lowest. The starts brought the free molecule down onto the layer or into a hole in it, or took its poses from the clean face, so a lower form may lie behind a barrier. Some were set aside, as one of the slab's atoms left its site (3 starts). Another learned potential relaxed the lowest again. DFT relaxed 6 of the proposed structures.", "reaction": "IrF6(g) → IrF6*", "its_energy_eV": {"covered": {"rev-vdW-DF2": -1.3, "r²SCAN+rVV10": -1.59, "optB88-vdW": -1.64, "RPBE": -0.12, "range": "1.52 eV, 131% of their mean size (0.34 eV without RPBE)", "signs": "agree"}, "clean": {"rev-vdW-DF2": -4.36, "r²SCAN+rVV10": -4.87, "optB88-vdW": -4.59, "RPBE": -3.42}}, "rise_from_the_clean_face_eV": {"rev-vdW-DF2": 3.06, "r²SCAN+rVV10": 3.28, "optB88-vdW": 2.95, "RPBE": 3.3, "range": "0.35 eV, 11% of their mean size (0.33 eV without RPBE)", "signs": "agree"}, "in_rev-vdW-DF2": {"bonded": "F to 1 Si", "bonded_on_the_clean_face": "F to 1 Si (×2)", "bonds_to_the_slab_Å": {"F3–Si(s)": [1.74]}, "own_bonds_Å": {"Ir1–F2": 1.87, "Ir1–F3": 2.08, "Ir1–F4": 1.99, "Ir1–F5": 1.87, "Ir1–F6": 1.92, "Ir1–F7": 1.88}, "bader_charge_e": -1.13, "bader_charges_e": {"Ir1": 2.23, "F2": -0.46, "F3": -0.77, "F4": -0.61, "F5": -0.48, "F6": -0.57, "F7": -0.48}, "work_function_eV": {"the_layer_alone": 6.68, "with_it": 7.38}, "moment_of_the_cell_μB": 1.64, "to_the_nearest_spectators_Å": ["F3–F(l) 2.38", "F2–F(l) 2.72", "F3–F(l) 2.83"], "structure_Å": "Ir1 0.00 0.00 2.81; F2 1.55 -0.45 3.75; F3 -1.72 0.52 1.76; F4 1.02 0.88 1.35; F5 -0.10 1.66 3.68; F6 0.01 -1.60 1.76; F7 -1.02 -0.85 4.14; Si(s) -1.98 1.40 0.29; F(l) -2.47 2.70 1.17; F(l) 2.89 -1.43 1.60; F(l) -3.10 -1.95 1.60"}, "doubts": ["Some of these results are doubtful; see the notes after them."], "notes_on_the_results": {"doubts": ["In rev-vdW-DF2 4 of 6 starts of IrF6* didn't stay as they were. The lowest of those moved an atom of the surface by 1.8 Å, 0.10 eV below the given state, which may be short-lived.", "On PET-MAD 21 of 112 starts of IrF6* on the clean face broke up, so it may split as it lands. Its state is only the lowest that stayed whole."]}, "run_times": ["a search for a fragment's layers with the learned potential PET-MAD (120 atoms): 2,787 s on 16 vCPUs (AMD EPYC).", "anneals by molecular dynamics, and relaxations with a learned potential, and not DFT (104 atoms): 129 s on one shared H100.", "relaxations with a learned potential, and not DFT, 2 runs (104 to 111 atoms): 2 s each on one shared H100.", "rev-vdW-DF2 relaxation of a slab in our DFT code, 8 runs (104 to 111 atoms): 118 to 808 s each on 16 vCPUs (AMD EPYC, Intel Xeon).", "rev-vdW-DF2 single point on a slab in our DFT code, with a search for lower electronic states, 4 runs (104 to 111 atoms): 55 to 1,664 s each on 16 vCPUs (AMD EPYC, Intel Xeon).", "a search for a fragment's poses with the learned potential PET-MAD (103 atoms): 620 s on 16 vCPUs (AMD EPYC).", "a search for a fragment's poses among spectators with the learned potential PET-MAD (111 atoms): 482 s on 16 vCPUs (Intel Xeon).", "r²SCAN+rVV10 single point on a slab in our DFT code, with a search for lower electronic states, 2 runs (104 to 111 atoms): 221 to 568 s each on 16 vCPUs (AMD EPYC, Intel Xeon).", "optB88-vdW single point on a slab in our DFT code, with a search for lower electronic states, 2 runs (104 to 111 atoms): 58 to 468 s each on 16 vCPUs (AMD EPYC, Intel Xeon).", "RPBE single point on a slab in our DFT code, with a search for lower electronic states, 2 runs (104 to 111 atoms): 82 to 795 s each on 16 vCPUs (Intel Xeon).", "rev-vdW-DF2 force constants of an adsorbate by finite differences in our DFT code, 2 runs (111 atoms): 690 to 1,614 s each on 16 vCPUs (AMD EPYC, Intel Xeon)."]}